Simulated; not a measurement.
{"formula": "CaGaTaO5", "space_group": "C2/c", "property": "large polarons", "method": {"name": "r²SCAN, by Fröhlich's model and Feynman's solution of it, from the band masses, the Born charges and the vibrations at Γ", "program": "dft", "known_error": "In our tests on six simple semiconductors and halides, the electrons' coupling lay within 20% of the value that follows from measurements in five (listed by Devreese, arXiv:cond-mat/0004497) and was half of it in CuCl (whose measured phonon we took from memory), and holes, edges of d or f bands and compounds of Pb, Bi or Po weren't tested."}, "notes": ["Spin–orbit coupling is left out. Where an edge is made of the levels of Ta, other than s levels, it can change that carrier's mass severalfold, and the other values change with the mass.", "Masses are in electron masses, at the polar phonons' energy from each band edge, and α is the Fröhlich coupling. The model leaves out short-range forces, which can trap a carrier whatever its α.", "Here k is in the reciprocal vectors of the cell that is given.", "The remaining notes are on the crystal's structure and ground state.", "In a wide-gap oxide of Ti, V, Nb, Ta, Mo or W, the gap in r²SCAN is typically 0 to 15% below the measured edge of absorption, by our tests."], "values": {"electron_frohlich_coupling": 3.01, "electron_polaron_binding_meV": 210, "electron_polaron_mass_m_e": 1.7, "hole_frohlich_coupling": 5.44, "hole_polaron_binding_meV": 392, "hole_polaron_mass_m_e": null, "mean_longitudinal_polar_phonon_meV": 66}, "structure": {"cell": {"a": 6.757, "b": 9.067, "c": 7.418, "beta": 114.16}, "sites": [["Ca", "4e", 0, 0.3301, 0.25], ["Ga", "4e", 0, 0.6839, 0.25], ["Ta", "4a", 0, 0, 0], ["O", "4e", 0, 0.0715, 0.25], ["O", "8f", 0.1056, 0.2021, 0.6054], ["O", "8f", 0.1934, 0.4467, 0.9189]], "relaxed_in": "r²SCAN", "starting_structure": "a calculated one from the Alexandria database"}, "ground_state": {"method": "r²SCAN", "program": "dft", "energy_above_hull_meV_per_atom": 6, "magnetic_order": "none"}, "notes_on_the_results": {"notes": ["ε∞ is 3.89 and ε₀ is 30.4, and 1/ε∞ − 1/ε₀, as a mean over directions, is 0.218. The longitudinal polar modes that screen most lie between 30 and 101 meV. One mean stands for them only roughly.", "Electrons, at Γ: the conductivity mass is 0.83, and α uses ⟨√m⟩² = 0.87. Summed over the polar modes, α is 3.01, and with a mean phonon of 67 meV the length √(ħ/2mω) is 8.1 Å. The polaron is bound by 210 meV, and its mass is 1.7.", "Holes, at a point near k = (0.28, 0.03, −0.2): the conductivity mass is 2.6, and α uses ⟨√m⟩² = 2.8. Summed over the polar modes, α is 5.44, and with a mean phonon of 66 meV the length √(ħ/2mω) is 4.5 Å. The polaron is bound by 392 meV, and its mass is 18. With the band's anisotropy, the coupling is taken to add to the polaron's mass as α = 6.06 would in a round band. By direction and band, the masses run from about 1.6 to 6.0 or more, so one mass stands for them only roughly. The polaron's mass counts as no value, since at so strong a coupling it rises steeply with any error in α, and the carrier may trap itself. At Γ the valence bands are within 0.05 eV of this edge, which a parabola with that conductivity mass wouldn't be, so the holes' values are rough."]}, "run_times": {"this_property": ["r²SCAN DFPT Γ-point phonons, permittivity and Born charges with their ground state (16 atoms, 45 k-points, further k-points of its own for the field's response): 37 s on 16 vCPUs (AMD EPYC).", "r²SCAN single point with band energies, 2 runs (16 atoms, 45 k-points): 11 s (bands at 105 k-points) and 25 s (bands at 393 k-points) on 16 vCPUs (AMD EPYC).", "r²SCAN single point with band energies (16 atoms, 45 k-points, bands at 1 k-point): 10 s on 4 vCPUs (AMD EPYC).", "Together these used 20 vCPU-minutes."]}}